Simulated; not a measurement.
{"formula": "CuMnV4O12", "space_group": "C2", "property": "refractive index and optical absorption", "method": {"name": "r²SCAN+U by independent particles, moved to HSE06's gap, without excitons, local fields, phonons or spin–orbit coupling", "program": "dft", "known_error": "We have no test on magnets, and in our tests on 54 other crystals with direct gaps over 1.2 eV, it missed the refractive index measured below the gap by 3% on average."}, "notes": ["HSE06 can hold up moments and open a false gap in a compound that is really a metal, as many with one d electron or a mixed valence are.", "The onsets share the error of HSE06's gap. In our tests on 44 magnetic insulators of 3d metals, HSE06 missed the measured gap, mostly an edge of absorption, by 0.7 eV on average, and was usually too wide.", "Coordinates of k are in the reciprocal axes of the conventional cell.", "The remaining notes are on the crystal's structure and ground state.", "r²SCAN binds monovalent Cu in oxides too weakly against divalent Cu and the metal, by about 0.1 eV for each Cu atom in our test against measurement. So it makes Cu₂O unstable against CuO and Cu, though the real one is stable.", "r²SCAN+U can choose the wrong magnetic order, or give one to a crystal that really has none."], "caution": "Some of these results are doubtful; see the notes after them.", "values": {"refractive_index_at_long_wavelengths": 2.22, "electronic_permittivity": 4.91, "refractive_index_at_589_nm": 1.71, "refractive_index_at_589_nm_by_polarisation": {"along b": 0.68, "at 3° from c": 1.86, "nearly perpendicular to the bc plane": 2.2}, "birefringence_at_long_wavelengths": 0.274, "birefringence_at_589_nm": 1.519, "abbe_number": null, "onset_of_direct_absorption_at_1_per_μm_eV": 1.9, "onset_above_band_gap_eV": 0.09, "onset_of_direct_absorption_at_10_per_μm_eV": 1.91, "direct_absorption_at_589_nm_per_μm": 0.085, "efficiency_of_an_ideal_solar_cell_0.5_μm_thick_by_direct_absorption_percent": 13.0}, "structure": {"cell": {"a": 9.857, "b": 8.876, "c": 5.859, "beta": 109.14}, "sites": [["Cu", "2a", 0, 0.0024, 0], ["Mn", "2b", 0, 0.1705, 0.5], ["V", "4c", 0.1993, 0.4996, 0.4862], ["V", "4c", 0.2018, 0.6797, 0.9875], ["O", "4c", 0.1159, 0.1645, 0.9075], ["O", "4c", 0.1223, 0.0047, 0.4105], ["O", "4c", 0.1385, 0.581, 0.1923], ["O", "4c", 0.1376, 0.5987, 0.698], ["O", "4c", 0.1474, 0.3224, 0.4704], ["O", "4c", 0.1449, 0.8562, 0.9776]], "relaxed_in": "r²SCAN+U (U = 1.7 eV on Mn and 1 eV on V)", "starting_structure": "a calculated one from the Alexandria database"}, "ground_state": {"method": "r²SCAN+U", "program": "dft", "energy_above_hull_meV_per_atom": 14, "magnetic_order": "ferrimagnetic"}, "notes_on_the_results": {"notes": ["Every transition is moved up by 1.53 eV, which makes the least direct gap 1.90 eV, as in HSE06. The band gap in HSE06 is 1.81 eV, and without phonons nothing is absorbed between the two.", "The transition across r²SCAN+U's least direct gap, at the zone-boundary point k = (1, 0, −0.5), is forbidden or nearly so: its Kane energy 2|p|²/m is under 0.01 eV. No transition at that point up to 3.0 eV higher has a mean Kane energy of 1 eV. But absorption is strong just above that gap, so the transition across the least direct gap doesn't describe the edge.", "Up to 9 eV, the mean ε₂, smoothed, has peaks of 0.33 at 2.8 eV, 1.8 at 3.4 eV, 2.3 at 4.0 eV and 6.4 at 6.0 eV.", "Light of 589 nm lies above the direct gap, so the index there is the real part of a complex one, which we haven't tested and which can change fast with the wavelength. The mean index doesn't rise from 656 nm to 486, where it is 3.23 and 2.26, so it has no Abbe number.", "Sunlight (AM1.5G) offers 19.3 mA/cm² above the band gap of 1.81 eV, of which a film 500 nm thick on a mirror, with no reflection at its front, absorbs 9.5 by direct transitions. With only the radiative loss of a perfect absorber with that gap, a film's efficiency would be 13.0%. That is as uncertain as the absorption near the edge.", "The shift exceeds the gap that it corrects, so the strength of the absorption near the edge is uncertain. Where that absorption is strong, the index is uncertain too, even at long wavelengths. In a magnet one shift for all transitions is crude, and those within an ion's own shell, which colour many such crystals, are missing.", "The remaining notes are on the crystal's structure and ground state.", "The crystal has moments on Cu, which has no U, and in our tests on such compounds so narrow a gap in r²SCAN+U was typically a seventh of HSE06's."]}, "run_times": {"this_property": ["HSE06 single point with band energies (18 atoms, 36 k-points, bands at 6 k-points, spin-polarised): 84 s on 16 vCPUs (AMD EPYC).", "r²SCAN+U single point with independent-particle optics, 2 runs (18 atoms, 168 k-points, spin-polarised): 77 s (1 k-point for the optics, 47 empty bands) and 13 min (78 empty bands) on 16 vCPUs (AMD EPYC).", "Together these used 4.2 vCPU-hours."]}}